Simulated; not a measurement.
{"formula": "Ge", "space_group": "Pbcm", "property": "Bader charges", "method": {"name": "r²SCAN, with Bader's analysis of the density", "program": "our DFT code", "known_error": "In our tests on over 100 crystals, our DFT code's and VASP's mean charges of an element differed by 0.01 e in the median, and by about 0.3 e at most, in perchlorates, where our DFT code's match a calculation with all the electrons."}, "notes": ["Sites are numbered by element in the order of the structure's list, and are given only where an element's atoms differ by 0.05 e or more.", "A Bader charge is not an oxidation state: in a salt it's usually smaller, and in an alloy it also counts how the atoms share the space.", "Our own script averages the atoms' charges, and gives any maximum of the density on a bond between two like atoms of a non-metal or metalloid to those atoms."], "caution": "The crystal's structure or ground state is in some doubt; see the notes after the results.", "values": {"mean_charges_e": {"Ge": 0.0}, "charges_of_unlike_sites_e": {"Ge1": 0.01, "Ge2": 0.01, "Ge3": 0.04, "Ge4": -0.02, "Ge5": 0.02, "Ge6": -0.04}, "mean_basin_volumes_Å3": {"Ge": 23.5}}, "structure": {"cell": {"a": 8.199, "b": 11.79, "c": 7.788}, "sites": [["Ge", "4c", 0.1542, 0.25, 0], ["Ge", "4d", 0.3314, 0.2211, 0.25], ["Ge", "4d", 0.4346, 0.5836, 0.25], ["Ge", "4d", 0.4843, 0.8869, 0.25], ["Ge", "8e", 0.0249, 0.5872, 0.5852], ["Ge", "8e", 0.3011, 0.6472, 0.5116]], "relaxed_in": "r²SCAN", "starting_structure": "a calculated one from the Open Quantum Materials Database"}, "ground_state": {"method": "r²SCAN", "program": "our DFT code", "energy_above_hull_meV_per_atom": 67, "magnetic_order": "none"}, "notes_on_the_results": {"notes": ["The remaining notes are on the crystal's structure and ground state.", "Another structure of this formula, a measured one (COD 9011999) in space group Fd-3m, lies 66 meV per atom below the crystal.", "At its size, the gap in r²SCAN is typically 20 to 40% too narrow, by our tests, and can be under half the real one."]}, "run_times": {"this_property": ["Our DFT code, r²SCAN single point with Bader charges (32 atoms, 72 k-points): 40 s on 16 vCPUs (Intel Xeon)."]}}